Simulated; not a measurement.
{"material": "amorphous SiO₂/largely crystalline HfO₂ with an oxide layer of 75% Ta and 25% Mo", "family": "dipole layers between amorphous silica and largely crystalline hafnia", "design": {"dopant": "Mo", "codopant": "Ta", "share": 75}, "added_cations_1e14_per_cm2": {"Mo": 1.81, "Ta": 5.44}, "method": "Learned potentials made this structure. NEP89 quenched the two films, and PET-MAD relaxed them, and then, with every mass set to 25 u, melted the middle of the stack at 5000 K, held it at 3200 K for 4.5 ps, cooled it to 1400 K in 9 ps and then to 100 K, and relaxed it. r²SCAN at 500 eV (PAW, Γ point, dipole correction) then relaxed it for up to 12 steps, towards 0.12 eV/Å. Atoms tagged 0 stayed where the potentials put them, and those tagged 2 moved as one body. The undoped stacks' and crystalline oxides' values were calculated beforehand in the DFT code, with the same PAW files. A threshold shift is the vacuum step of a blank, which is the same stack with a layer of HfO₂, less this stack's.", "check_against_measurements": "This method missed its check: for six elements, differences between mean shifts were 0.32 V off, where 0.25 was allowed and predicting no change gives 0.44. That supports a large change's direction, and not its size. The other quantities are unchecked. No measured shift was compared for Mo.", "limits": "There is no silicon channel, gate metal or fixed charge, and the layer was put at the interface by hand. The potentials have no explicit long-range electrostatics. PET-MAD's energies favour large dipoles more than r²SCAN's do, so it probably exaggerates differences between layers. The slab's free faces can set its gap. The melt's height is fixed by an assumed volume for each oxide, which the added thickness mostly repeats.", "note": "This is one small glass. Its step scatters from glass to glass by 0.6 to 1.2 V, depending on the layer, so only the mean of many is a prediction. A state's shares are as the DFT code divides it among the atoms, and another division would give other shares.", "zero_of_the_shifts": "The blank only adds HfO₂ to HfO₂, which should shift nothing, yet its vacuum step lies 0.26 ± 0.05 V from that of the stack with no layer, for an unknown cause. So the zero of these shifts is unsure by about that much, and those from the blank were mostly more negative than the measured ones.", "threshold_shift_of_all_cells_V": {"mean": -0.332, "standard_error": 0.071, "cells": 123, "mean_from_the_stack_with_no_layer": -0.061}, "r2SCAN": {"vacuum_step_hafnia_less_silica_eV": -0.964, "slab_gap_eV": 2.584, "highest_filled_state_shares": {"O": 0.95, "Si": 0.0, "Hf": 0.05, "Mo": 0.0, "Ta": 0.0}, "lowest_empty_state_shares": {"O": 0.37, "Si": 0.0, "Hf": 0.01, "Mo": 0.53, "Ta": 0.09}, "threshold_shift_V": -0.654, "largest_force_left_eV_per_angstrom": 0.071, "dopants": {"Mo": {"effective_coordination_number": 4.01, "oxygen_bond_angstrom": 1.788, "share_of_its_oxygens_on_Si": 0.11, "share_of_its_oxygens_on_Hf": 0.33}, "Ta": {"effective_coordination_number": 4.96, "oxygen_bond_angstrom": 1.941, "share_of_its_oxygens_on_Si": 0.27, "share_of_its_oxygens_on_Hf": 0.42}}, "Si_O_Si_bridges": 44, "oxygens_on_one_Si": 8, "O_O_bonds": 0}, "structure_from_the_learned_potentials": {"cell_angstrom": [10.5, 10.5, 30.0], "elements": "O O O O O O Si Si O Si Si O Si Si O O O Si O O O O O Si O Si O O O O O O Si O O Si Si Si O Si O O O O Si O O O Si O O Si Si Si O Si O O O Si O Si O O O Si O O O Si O O O Hf O Hf O O Hf O O O O O Hf Hf O O O O O O Hf O Hf O O O O Hf O O O O O O Hf Hf Hf Hf O O Hf O O O Hf Hf O O O Hf O O O Hf Hf Hf O Hf O O O Hf Hf O O Hf O O O O O Hf O O O Mo O Ta O O O O Ta Ta O O O O Ta Mo O O O O Ta O O O O Ta O", "tags": "01001011010111000000111110000110010111011001010100001110001000111111111121122112221212221211211211112221111212112222212221212222212112111211211111111111111111111111111111111", "positions_angstrom": [[6.141, 8.973, 7.404], [8.738, 1.834, 13.436], [9.391, 1.949, 9.164], [10.166, 5.298, 6.358], [0.948, 7.677, 9.919], [6.963, 2.756, 8.517], [8.325, 3.204, 9.313], [0.618, 9.102, 13.836], [1.742, 6.793, 5.586], [4.402, 8.65, 10.573], [8.683, 5.002, 6.964], [8.995, 0.33, 11.286], [6.877, 4.021, 11.922], [4.34, 2.489, 12.517], [5.403, 3.307, 6.559], [3.148, 7.397, 7.763], [1.824, 9.548, 8.087], [3.17, 6.574, 6.358], [3.683, 3.306, 8.537], [4.172, 9.455, 9.154], [5.389, 9.25, 11.726], [1.785, 3.032, 10.596], [6.824, 7.5, 13.263], [3.302, 3.372, 10.088], [5.038, 7.241, 10.171], [0.199, 6.823, 6.109], [8.494, 9.266, 6.68], [4.538, 7.1, 5.63], [6.724, 8.22, 5.109], [6.121, 5.071, 10.982], [1.346, 1.718, 13.038], [7.877, 6.436, 6.743], [0.592, 8.653, 8.674], [3.121, 3.568, 12.781], [10.077, 9.801, 9.158], [9.042, 0.412, 9.662], [1.524, 7.79, 11.416], [6.203, 8.994, 13.111], [7.638, 0.006, 8.919], [7.755, 6.292, 13.876], [3.892, 1.235, 13.474], [3.407, 5.007, 6.61], [8.854, 4.558, 8.538], [1.46, 6.448, 12.318], [5.357, 8.448, 6.047], [9.838, 4.294, 14.909], [4.016, 9.436, 6.389], [4.223, 2.276, 10.89], [8.147, 7.855, 5.898], [7.968, 3.675, 6.279], [6.979, 1.038, 6.571], [7.304, 10.127, 7.392], [2.374, 0.992, 14.107], [5.012, 5.668, 9.999], [5.88, 2.956, 12.675], [4.506, 4.257, 7.526], [0.11, 7.644, 7.51], [5.345, 5.358, 8.439], [4.602, 3.947, 15.41], [3.329, 9.028, 7.838], [9.567, 7.525, 5.13], [6.842, 2.643, 6.907], [7.984, 3.37, 10.907], [0.582, 8.785, 12.252], [3.002, 8.418, 11.335], [8.765, 0.292, 12.888], [3.616, 4.952, 10.42], [0.705, 7.78, 14.835], [7.473, 4.846, 13.173], [1.637, 3.104, 12.226], [0.434, 4.106, 12.57], [2.02, 5.149, 14.766], [10.351, 3.698, 24.889], [3.362, 9.601, 19.186], [1.216, 3.198, 20.191], [10.349, 10.388, 23.364], [5.1, 9.27, 23.076], [6.958, 5.402, 21.265], [5.091, 6.608, 20.827], [5.099, 6.548, 22.877], [5.1, 4.019, 23.067], [6.847, 3.699, 24.886], [0.219, 1.041, 18.984], [8.599, 9.274, 23.071], [5.21, 1.356, 20.669], [6.849, 5.137, 23.357], [10.352, 6.504, 24.829], [10.347, 1.255, 24.841], [5.672, 2.567, 18.676], [1.598, 9.268, 23.072], [1.67, 5.494, 19.248], [5.074, 5.05, 19.63], [1.598, 7.796, 24.461], [3.552, 0.113, 21.16], [3.148, 4.19, 19.652], [8.6, 4.023, 23.075], [5.283, 9.312, 14.464], [1.64, 9.673, 20.155], [8.857, 3.087, 19.596], [6.967, 9.192, 19.19], [5.107, 1.297, 22.88], [8.599, 6.551, 22.874], [3.346, 8.944, 24.891], [6.888, 0.092, 21.217], [8.732, 8.083, 19.141], [3.579, 2.564, 20.725], [6.94, 4.091, 19.605], [1.599, 2.549, 24.465], [8.638, 6.842, 20.794], [5.099, 7.798, 24.464], [3.233, 5.495, 21.279], [6.674, 7.897, 20.729], [10.351, 5.135, 23.358], [3.35, 6.502, 24.833], [1.604, 6.546, 22.875], [10.348, 8.946, 24.888], [3.349, 10.383, 23.363], [10.274, 9.503, 19.433], [6.848, 6.505, 24.832], [6.85, 8.947, 24.889], [8.6, 1.303, 22.88], [1.707, 1.297, 20.623], [1.601, 4.016, 23.071], [8.415, 0.083, 19.208], [3.35, 3.696, 24.888], [3.35, 5.134, 23.358], [8.598, 7.801, 24.459], [5.101, 2.551, 24.462], [3.352, 1.254, 24.832], [8.501, 1.41, 20.739], [1.595, 1.296, 22.882], [6.571, 7.485, 17.987], [7.244, 2.694, 15.866], [6.85, 10.389, 23.364], [10.408, 4.412, 19.068], [6.785, 2.629, 21.02], [0.88, 3.229, 17.611], [8.6, 2.55, 24.466], [3.919, 9.267, 17.119], [10.301, 5.5, 21.024], [6.854, 1.256, 24.84], [3.719, 4.286, 17.613], [9.054, 7.97, 16.564], [1.486, 6.943, 20.666], [9.929, 1.553, 16.138], [5.239, 10.324, 19.232], [7.548, 6.126, 15.467], [3.33, 5.418, 16.088], [4.988, 1.275, 16.242], [1.101, 1.422, 17.317], [0.627, 9.606, 17.273], [0.817, 7.731, 18.828], [1.99, 9.922, 14.127], [10.256, 0.408, 21.268], [5.619, 3.259, 16.82], [0.428, 7.679, 16.92], [2.185, 1.459, 15.643], [9.321, 6.548, 13.483], [3.563, 7.767, 20.089], [10.045, 5.879, 17.388], [8.019, 6.524, 17.306], [5.207, 10.034, 16.173], [7.324, 10.137, 13.168], [2.153, 6.616, 16.829], [9.787, 10.032, 13.906], [2.658, 1.006, 18.525], [0.468, 5.599, 13.725], [10.283, 8.071, 21.119], [6.718, 9.832, 16.971], [8.403, 5.553, 19.146], [4.508, 6.542, 15.69], [8.947, 2.686, 15.098], [6.752, 4.642, 17.494]]}, "structure_after_r2SCAN": {"cell_angstrom": [10.5, 10.5, 30.0], "elements": "O O O O O O Si Si O Si Si O Si Si O O O Si O O O O O Si O Si O O O O O O Si O O Si Si Si O Si O O O O Si O O O Si O O Si Si Si O Si O O O Si O Si O O O Si O O O Si O O O Hf O Hf O O Hf O O O O O Hf Hf O O O O O O Hf O Hf O O O O Hf O O O O O O Hf Hf Hf Hf O O Hf O O O Hf Hf O O O Hf O O O Hf Hf Hf O Hf O O O Hf Hf O O Hf O O O O O Hf O O O Mo O Ta O O O O Ta Ta O O O O Ta Mo O O O O Ta O O O O Ta O", "tags": "01001011010111000000111110000110010111011001010100001110001000111111111121122112221212221211211211112221111212112222212221212222212112111211211111111111111111111111111111111", "positions_angstrom": [[6.141, 8.973, 7.404], [8.752, 2.046, 13.342], [9.391, 1.949, 9.164], [10.166, 5.298, 6.358], [1.013, 7.69, 9.89], [6.963, 2.756, 8.517], [8.328, 3.207, 9.312], [0.704, 9.328, 13.691], [1.742, 6.793, 5.586], [4.494, 8.702, 10.553], [8.683, 5.002, 6.964], [9.014, 0.404, 11.255], [6.921, 4.132, 11.908], [4.36, 2.692, 12.508], [5.403, 3.307, 6.559], [3.148, 7.397, 7.763], [1.824, 9.548, 8.087], [3.17, 6.574, 6.358], [3.683, 3.306, 8.537], [4.172, 9.455, 9.154], [5.441, 9.462, 11.628], [1.774, 3.251, 10.564], [6.805, 7.69, 13.067], [3.3, 3.521, 10.07], [5.209, 7.332, 10.136], [0.199, 6.823, 6.109], [8.494, 9.266, 6.68], [4.538, 7.1, 5.63], [6.724, 8.22, 5.109], [6.142, 5.138, 10.956], [1.374, 1.85, 12.873], [7.877, 6.436, 6.743], [0.592, 8.653, 8.674], [3.12, 3.751, 12.769], [10.077, 9.801, 9.158], [9.047, 0.419, 9.644], [1.612, 7.868, 11.367], [6.234, 9.21, 13.02], [7.638, 0.006, 8.919], [7.784, 6.542, 13.704], [3.924, 1.409, 13.416], [3.407, 5.007, 6.61], [8.854, 4.558, 8.538], [1.475, 6.546, 12.254], [5.357, 8.448, 6.047], [9.802, 4.657, 14.879], [4.016, 9.436, 6.389], [4.238, 2.466, 10.895], [8.147, 7.855, 5.898], [7.968, 3.675, 6.279], [6.979, 1.038, 6.571], [7.304, 10.127, 7.392], [2.389, 1.206, 13.99], [5.057, 5.762, 9.976], [5.909, 3.114, 12.696], [4.506, 4.257, 7.526], [0.11, 7.644, 7.51], [5.345, 5.358, 8.439], [4.669, 4.421, 15.237], [3.329, 9.028, 7.838], [9.567, 7.525, 5.13], [6.842, 2.643, 6.907], [7.997, 3.425, 10.898], [0.741, 8.989, 12.12], [3.133, 8.366, 11.333], [8.804, 0.49, 12.846], [3.625, 5.105, 10.365], [0.735, 8.001, 14.666], [7.544, 5.021, 13.112], [1.636, 3.304, 12.19], [0.429, 4.263, 12.617], [2.022, 5.453, 14.726], [10.415, 4.353, 24.653], [3.419, 10.187, 18.968], [1.273, 3.767, 19.972], [10.413, 11.043, 23.127], [5.164, 9.925, 22.84], [7.013, 6.023, 21.03], [5.154, 7.223, 20.587], [5.163, 7.203, 22.641], [5.164, 4.673, 22.831], [6.911, 4.354, 24.65], [0.272, 1.601, 18.777], [8.663, 9.928, 22.834], [5.272, 1.958, 20.433], [6.913, 5.792, 23.121], [10.416, 7.159, 24.592], [10.411, 1.91, 24.604], [5.658, 3.103, 18.537], [1.662, 9.923, 22.836], [1.745, 6.04, 19.037], [5.131, 5.657, 19.407], [1.662, 8.451, 24.224], [3.603, 0.713, 20.922], [3.219, 4.763, 19.473], [8.664, 4.678, 22.838], [5.305, 9.584, 14.339], [1.694, 10.251, 19.922], [8.906, 3.668, 19.356], [7.028, 9.776, 18.916], [5.171, 1.952, 22.643], [8.663, 7.206, 22.638], [3.41, 9.599, 24.655], [6.951, 0.714, 20.986], [8.79, 8.664, 18.884], [3.625, 3.155, 20.555], [6.98, 4.673, 19.406], [1.663, 3.204, 24.229], [8.689, 7.451, 20.554], [5.163, 8.452, 24.227], [3.301, 6.109, 21.053], [6.735, 8.501, 20.462], [10.415, 5.79, 23.121], [3.414, 7.157, 24.596], [1.668, 7.2, 22.638], [10.412, 9.6, 24.651], [3.413, 11.037, 23.126], [10.332, 10.07, 19.198], [6.912, 7.16, 24.595], [6.914, 9.601, 24.653], [8.664, 1.958, 22.643], [1.763, 1.876, 20.423], [1.665, 4.671, 22.834], [8.471, 0.661, 18.981], [3.414, 4.351, 24.652], [3.414, 5.789, 23.122], [8.662, 8.456, 24.223], [5.165, 3.206, 24.225], [3.416, 1.909, 24.596], [8.564, 2.0, 20.504], [1.659, 1.951, 22.646], [6.615, 7.998, 17.75], [7.264, 3.077, 15.758], [6.914, 11.044, 23.128], [10.468, 4.974, 18.86], [6.852, 3.233, 20.813], [0.934, 3.792, 17.372], [8.664, 3.205, 24.23], [3.974, 9.764, 16.929], [10.356, 6.097, 20.786], [6.918, 1.911, 24.604], [3.781, 4.796, 17.433], [9.092, 8.445, 16.311], [1.553, 7.519, 20.435], [9.929, 1.97, 16.026], [5.302, 10.886, 19.023], [7.574, 6.512, 15.294], [3.362, 5.919, 15.935], [5.013, 1.75, 16.018], [1.15, 1.983, 17.134], [0.646, 10.099, 17.073], [0.869, 8.251, 18.629], [2.057, 10.132, 14.082], [10.316, 1.013, 21.044], [5.642, 3.737, 16.651], [0.463, 8.17, 16.739], [2.182, 1.826, 15.455], [9.332, 6.821, 13.299], [3.619, 8.351, 19.84], [10.111, 6.394, 17.196], [8.051, 7.031, 17.087], [5.246, 10.508, 15.952], [7.383, 10.316, 13.156], [2.25, 7.153, 16.658], [9.887, 10.255, 13.797], [2.719, 1.586, 18.307], [0.447, 5.835, 13.697], [10.336, 8.662, 20.881], [6.768, 10.333, 16.739], [8.442, 6.129, 18.928], [4.521, 6.995, 15.376], [8.926, 3.022, 14.952], [6.796, 5.12, 17.3]]}, "run_times": ["melt and quench of 2 cells with the learned potential PET-MAD, 64 runs (173 atoms): 2,261 to 5,002 s each on 4 vCPUs (AMD EPYC, Intel Xeon).", "r²SCAN relaxation, 128 runs (173 atoms): 143 to 1,154 s each on 16 vCPUs (AMD EPYC, Intel Xeon).", "HSE06 single point, 4 runs (173 atoms): 465 to 1,065 s each on 16 vCPUs (AMD EPYC, Intel Xeon)."]}